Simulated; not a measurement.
{"formula": "Hf4ZrZn", "space_group": "P4/mmm", "property": "electric field gradients and quadrupole couplings", "method": {"name": "r²SCAN", "program": "dft", "known_error": "In our tests on 74 crystals, 83 quadrupole couplings of various elements lay typically 10% from the measured ones, and within 25% four times in five, though small ones can be far off."}, "notes": ["The gradients are for atoms at rest. Vzz is the tensor's principal value of largest size. A coupling is the size of eQVzz/h, for the isotope's tabulated quadrupole moment Q (Stone, IAEA, INDC(NDS)-0833, 2021). A site's number counts its element's sites in the structure's order.", "Spin–orbit coupling is left out, which can move the gradients at and beside Hf. In our tests it moved some heavy elements' by next to nothing, and Bi's in Bi₂Se₃ by over half."], "caution": "Some of these results are doubtful; see the notes after them.", "values": {"sites": {"Hf1": {"Vzz_1e21_V_per_m2": 3.18, "asymmetry": 0.0, "isotope": "177Hf", "quadrupole_coupling_size_MHz": 259, "highest_NQR_line_MHz": 55.5}, "Hf2": {"Vzz_1e21_V_per_m2": 0.71, "asymmetry": 0.0, "isotope": "177Hf", "quadrupole_coupling_size_MHz": 58.0, "highest_NQR_line_MHz": 12.4}, "Zr": {"Vzz_1e21_V_per_m2": -2.13, "asymmetry": 0.0, "isotope": "91Zr", "quadrupole_coupling_size_MHz": 9.05, "highest_NQR_line_MHz": 2.71}, "Zn": {"Vzz_1e21_V_per_m2": -1.73, "asymmetry": 0.0, "Vzz_axis": "along c", "isotope": "67Zn", "quadrupole_coupling_size_MHz": 5.1, "highest_NQR_line_MHz": 1.53}}}, "structure": {"cell": {"a": 3.192, "c": 12.46}, "sites": [["Hf", "2g", 0, 0, 0.3559], ["Hf", "2h", 0.5, 0.5, 0.1857], ["Zr", "1a", 0, 0, 0], ["Zn", "1d", 0.5, 0.5, 0.5]], "relaxed_in": "r²SCAN", "starting_structure": "a calculated one from the Alexandria database"}, "ground_state": {"method": "r²SCAN", "program": "dft", "energy_above_hull_meV_per_atom": 49, "magnetic_order": "none"}, "notes_on_the_results": {"notes": ["At Hf1, Hf2 and Zr, a coarser mesh of k-points may change the gradient by up to a quarter, or by 0.04 × 10²¹ V/m² where it is small."]}, "run_times": {"this_property": ["r²SCAN single point with electric field gradients (6 atoms, 3,240 k-points): 19 s on 16 vCPUs (AMD EPYC).", "r²SCAN single point with electric field gradients (6 atoms, 1,452 k-points): 35 s on 4 vCPUs (AMD EPYC).", "Together these used 7.4 vCPU-minutes."]}}